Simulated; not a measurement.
{"kind": "the pinning of a ferroelectric domain wall by a point defect", "material": "Hf₀.₅Zr₀.₅O₂ (ordered, in planes that alternate along c)", "phase": "the polar orthorhombic phase (Pca2₁), with its long axis a, its polar and spacer layers of oxygen stacked along b, and its polar axis c. Its non-polar parent is taken as the cubic fluorite", "condition": "a bulk crystal strained across its polar axis, by −1% in both directions, with c relaxed, as in a film", "wall": "180° wall on (010), with the tetragonal pattern kept and the polar layers in register", "domains": "B is A under the operation (−a,b,−c) about a cation's site of the cubic fluorite. The tetragonal pattern is the oxygen columns' alternating shift along a.", "route": "As the wall moves, each oxygen stays within its own tetrahedron of cations.", "defect": "Y in place of Hf, with a charge of −1", "site": "at (0, 0, 0) of the non-polar parent's cell", "method": "Plane-wave PAW DFT at 0 K, with no applied field and no zero-point energy, in our DFT code, whose builds are named with the runs below. The main method is r²SCAN+rVV10, on whose forces the structures were relaxed. The periodic cell has 216 sites and two walls, and is 45 Å long. Its vectors are held at the clean cell's, midway through a step. The defect repeats every 7.3 Å along the wall, one to 53 Å², and every energy is for that area. A uniform background balances its charge, with no correction. Its images make a charged sheet, whose field can attract a wall that is more polarisable than a domain. One wall was put at 4 places, 5.0 Å apart. At each, the defect began on its own site, wherever the switching had carried that, and its diffusion wasn't searched. Deep in a domain the defect lies 13.8 Å or more from either wall. Each time DFT relaxed it, the learned potential PET-MAD then relaxed 11 shaken copies, and DFT tried the lowest other forms that it found, and those from the wall's other places, if any. PET-MAD also relaxed up to 8 starts each time with one nearby oxygen moved by about 1 Å. DFT tried up to three low forms from those, and any like forms from the other places, short of a hop, which lowered none of the structures. A wall's stated distance leaves out any slide or lean of under a fifth of a step. At its lowest place, the host's moves and any empty site count from a clean cell whose wall lies only about there, which can shift them by 0.1 Å or more. A climbing elastic band joins each place to the next. It began on the clean wall's path, and on another too where PET-MAD found a lower one from other orders of the moving rows. The values in r²SCAN, PBEsol, LDA and HSE06 are single points on the main method's structures, stretched to each one's own lattice, which tend to agree better than separate relaxations would. At this wall the LDA can favour the form halfway through a step, where it usually has no point. So its barriers, which count from a band's ends, can lie far under its highest climbs, as they did by 21 to 69% in three alloys that are rich in Zr. Our DFT code's energies are on a shifted 2×2×1 k-mesh, at a cutoff of 540 eV (510 in HSE06). Its search for lower electronic states was on for each of those points, which were closed shells, without spin.", "numerical_checks": "For 55 cases in AlN, GaN and ZnO, a cell of 1.5 or 2 times the area, with longer columns, changed 54 bindings by 0.012 eV on average (7% of their mean size, and 0.15 eV at most, though some under 0.04 eV rose by half or more), and one by 0.22 eV, or 46% (GaN's N vacancy with a charge of +3, which took another form in the wider cell). But the barrier through the defect, less the clean wall's, fell in 46 of the 47 that have one, on average by about 100% of its mean size, and in nine enough to change its sign. For three defects in PbTiO₃, at 2.25 times the area, those two changes were 27% and 87%. For six at HfO₂'s Pbca wall, at twice the area, they were 7% and 104%, and for a charged vacancy the second changed sign. At another of HfO₂'s (010) walls three bindings fell by 8 to 38%, most for a charged vacancy that had held the wall partway through a step. So barriers, and such bindings, hold only for the cell that is named. Other walls of fluorites, and the niobates, hadn't been compared so. In 16 cases VASP's bindings on the same structures differed by 4% on average. Three times as many shaken copies changed none of 15 defects in AlN, HfO₂ and PbTiO₃ by over 1 meV, but shakes can miss a lower form altogether. Only fluorites can have had such starts, and the method says if they did. ", "series": ["The 180° wall on (010), with the tetragonal pattern kept and the polar layers in register, moving so that each oxygen stays within its own tetrahedron of cations, in Hf₀.₅Zr₀.₅O₂ (ordered, in planes that alternate along c), a bulk crystal strained across its polar axis, by −1% in both directions, with c relaxed, as in a film, with a defect at (0, 0, 0) of the non-polar parent's cell, in a supercell of 216 sites, changing the defect", "The 180° wall on (010), with the tetragonal pattern kept and the polar layers in register, moving so that each oxygen stays within its own tetrahedron of cations, in Hf₀.₅Zr₀.₅O₂ (ordered, in planes that alternate along c), with Y in place of Hf, with a charge of −1, at (0, 0, 0) of the non-polar parent's cell, changing the biaxial strain"], "lab_check": "No measured wall energy, barrier or binding energy was found for HfO₂ or ZrO₂, so these values are unchecked. Of the first twelve 180° walls calculated in Hf₀.₅Zr₀.₅O₂, the main method's lowest is the one that is locally Pbca, which is the one that has been imaged (PMC8814215). That is a weak test, since earlier calculations agree. A preprint's line scans find more La at two of HfO₂'s walls than in the domains (arXiv:2603.15041), and our mark, set beforehand, was that La paired with a vacancy binds by over 0.05 eV at more than half of the walls. It does so at four of the six that were calculated, one of them by only 0.07 eV, and the other two give no binding, since the vacancy hops. That too is weak, as it tests only a sign, and our rule for telling a hop was settled after those runs.", "doubts": ["Some of these results are doubtful; see the notes after them."], "frame": "The wall lies in the xy plane, with the domain A above it and B below, and a step moves it upwards, so that B grows. From the non-polar parent, A's cations are shifted against its anions towards +x, and B's towards −x, and at a 90° wall both towards +z as well. A row is a line of atoms along x.", "meanings": "The binding energy is how far the lowest of the wall's places lies below the defect deep in the domain that it prefers. It's about zero or negative for a defect that repels the wall. The highest climb is the largest rise from any place to a later one as the wall passes, where steps beyond those calculated are taken to have the clean barrier.", "binding_energy_eV": {"r²SCAN+rVV10": 0.24, "r²SCAN": 0.175, "PBEsol": 0.256, "LDA": 0.409, "HSE06": 0.21}, "energy_deep_in_B_less_that_deep_in_A_eV": {"r²SCAN+rVV10": 0.0, "r²SCAN": 0.0, "PBEsol": 0.0, "LDA": 0.0, "HSE06": 0.001}, "clean_wall's_barrier_eV": {"r²SCAN+rVV10": 0.097, "r²SCAN": 0.116, "PBEsol": 0.08, "LDA": 0.025, "HSE06": 0.094}, "highest_climb_to_pass_the_defect_upwards_and_downwards_eV": {"r²SCAN+rVV10": [0.349, 0.519], "r²SCAN": [0.35, 0.485], "PBEsol": [0.336, 0.493], "LDA": [0.434, 0.533], "HSE06": [0.325, 0.462]}, "agreement": "The methods agree on the sign of the defect's binding energy to the wall, and span 57% of the largest value. The methods agree on the sign of the highest climb to pass the defect, in the harder direction, less the clean wall's barrier, and span 28% of the largest value.", "as_the_wall_passes": {"states": ["defect deep in A", "wall 8.8 Å below the defect", "top of band 1", "wall 1.3 Å below the defect", "top of band 2", "wall 5.1 Å above the defect", "defect deep in B"], "energies_eV": {"r²SCAN+rVV10": [0.0, 0.015, 0.278, -0.241, 0.108, -0.045, 0.0], "r²SCAN": [0.0, 0.015, 0.31, -0.175, 0.175, -0.022, 0.0], "PBEsol": [0.0, 0.013, 0.236, -0.256, 0.067, -0.056, 0.0], "LDA": [0.0, 0.012, 0.124, -0.409, -0.12, -0.11, 0.0], "HSE06": [0.0, 0.015, 0.252, -0.21, 0.115, -0.035, 0.001]}}, "in_r²SCAN+rVV10": {"clean_wall_energy_mJ_per_m2": 410, "single_domain": {"lattice_Å": {"a": 5.198, "b": 4.989, "c": 5.096}, "tensile_stress_GPa": {"a": -5.0, "b": -4.9, "c": 0.0}, "change_of_polarisation_as_the_wall_passes_by_Berry_phases_µC_per_cm2": 114.2}, "deep_in_A": {"Y in place of Hf": {"distances_to_the_nearest_counter_ions_Å": [2.15, 2.21, 2.24, 2.29, 2.29, 2.3, 2.32, 3.19], "Bader_charge": 2.24}, "furthest_move_of_a_host_atom": "O, by 0.18 Å"}, "deep_in_B": {"Y in place of Hf": {"distances_to_the_nearest_counter_ions_Å": [2.15, 2.21, 2.24, 2.29, 2.29, 2.3, 2.32, 3.2], "Bader_charge": 2.24}, "furthest_move_of_a_host_atom": "O, by 0.18 Å"}, "at_the_lowest_of_the_wall's_places": {"Y in place of Hf": {"distances_to_the_nearest_counter_ions_Å": [2.19, 2.23, 2.24, 2.25, 2.36, 2.37, 2.41, 2.43], "Bader_charge": 2.25}, "furthest_move_of_a_host_atom": "O, by 0.20 Å"}}, "from_the_last_filled_level_to_the_first_empty_one_on_the_k-mesh_deep_in_A_deep_in_B_and_at_the_lowest_place_eV": {"about": "The charged sheet bends the bands across this cell, which can narrow these by 1 eV or more, and in a squat cell its images can widen them. So they're neither the crystal's gap nor a lone defect's level.", "r²SCAN+rVV10": [4.28, 4.29, 4.24], "HSE06": [5.35, 5.35, 5.3], "with_the_walls_and_no_defect": {"r²SCAN+rVV10": 4.53, "HSE06": 5.64}}, "structure_in_r²SCAN+rVV10": {"about": "The atoms within 3.9 Å of the defect at the lowest of the wall's places, in Å from it.", "atoms": ["Y 0.000 0.000 0.000", "O -1.357 -1.213 1.221", "O -1.351 1.143 -1.357", "O 1.368 -1.174 -1.325", "O 1.246 1.198 1.444", "O 1.284 -1.571 1.206", "O 1.285 1.517 -1.299", "O -1.385 1.432 1.362", "O -1.286 -1.606 -1.291", "Zr 2.464 -0.162 2.444", "Hf -0.067 -2.539 2.424", "Zr 2.533 -0.004 -2.499", "Hf -0.019 2.564 -2.495", "Zr -2.568 -0.030 -2.498", "Zr -2.525 2.557 -0.025", "Zr -2.636 -0.168 2.439", "Hf -0.066 2.668 2.429", "Zr 2.568 2.539 0.032", "Hf 0.008 -2.633 -2.484", "O 0.675 -0.788 3.468", "Zr -2.528 -2.659 0.032", "Zr 2.572 -2.641 -0.025"]}, "notes_on_the_results": {"doubts": ["At 2 of its places the flat wall was no minimum, and all or part of it moved with no barrier.", "At its lowest place the wall is partway through a step. Holding it there costs more for a larger area, so the binding depends on the defects' spacing."]}, "run_times": ["r²SCAN+rVV10 relaxation of the unit cell in our DFT code, with starts or steps proposed by the learned potential PET-MAD, and its Berry phases, 2 runs (12 atoms): 55 to 88 s each on 8 vCPUs (AMD EPYC).", "r²SCAN+rVV10 relaxations and elastic bands of a clean wall in our DFT code, with starts or steps proposed by the learned potential PET-MAD and a rough term for long-range fields (108 atoms): 1,889 s on 16 vCPUs (AMD EPYC).", "r²SCAN+rVV10 single points in our DFT code, with a search for lower electronic states, 3 runs (108 to 216 atoms): 861 to 3,323 s each on 16 vCPUs (AMD EPYC, Intel Xeon).", "r²SCAN+rVV10 relaxations and elastic bands of the clean wall in the defect's cell, in our DFT code, with starts or steps proposed by the learned potential PET-MAD (216 atoms): 2,765 s on 32 vCPUs (Intel Xeon).", "r²SCAN+rVV10 relaxations of the defect with the wall at one place, in our DFT code, with starts or steps proposed by the learned potential PET-MAD, 6 runs (216 atoms): 277 to 1,036 s each on 16 vCPUs (AMD EPYC, Intel Xeon).", "r²SCAN+rVV10 relaxations in our DFT code, where the defect's forms at the wall's places differed, from each other's (216 atoms): 3,092 s on 16 vCPUs (AMD EPYC).", "a search by the learned potential PET-MAD for forms of the defect with one anion moved far, and r²SCAN+rVV10 relaxations in our DFT code of any low ones, 6 runs: 101 to 155 s each on 16 vCPUs (AMD EPYC, Intel Xeon).", "r²SCAN+rVV10 elastic bands of one step of the wall, in our DFT code, with starts or steps proposed by the learned potential PET-MAD, 2 runs (216 atoms): 5,416 to 7,894 s each on 16 vCPUs (Intel Xeon).", "r²SCAN relaxation of the unit cell in our DFT code, with starts or steps proposed by the learned potential PET-MAD, and its Berry phases, 2 runs (12 atoms): 61 to 98 s each on 8 vCPUs (AMD EPYC).", "r²SCAN single points in our DFT code, with a search for lower electronic states, 2 runs (216 atoms): 1,818 to 3,129 s each on 16 vCPUs (AMD EPYC, AMD EPYC 9755).", "PBEsol relaxation of the unit cell in our DFT code, with starts or steps proposed by the learned potential PET-MAD, and its Berry phases, 2 runs (12 atoms): 62 to 103 s each on 8 vCPUs (AMD EPYC).", "PBEsol single points in our DFT code, with a search for lower electronic states, 2 runs (216 atoms): 418 to 443 s each on 16 vCPUs (AMD EPYC, Intel Xeon).", "LDA relaxation of the unit cell in our DFT code, with starts or steps proposed by the learned potential PET-MAD, and its Berry phases, 2 runs (12 atoms): 55 to 106 s each on 8 vCPUs (AMD EPYC).", "LDA single points in our DFT code, with a search for lower electronic states, 2 runs (216 atoms): 330 to 690 s each on 16 vCPUs (AMD EPYC).", "HSE06 relaxation of the unit cell in our DFT code, with starts or steps proposed by the learned potential PET-MAD, 2 runs (12 atoms): 60 to 95 s each on 8 vCPUs (AMD EPYC).", "HSE06 single points in our DFT code, with a search for lower electronic states (216 atoms): 13,578 s on 32 vCPUs (Intel Xeon).", "HSE06 single points in our DFT code, with a search for lower electronic states (216 atoms): 202 s on one H100."]}